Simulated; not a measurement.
{"formula": "CsLiF2", "space_group": "C2/c", "property": "electric field gradients and quadrupole couplings", "method": {"name": "r²SCAN", "program": "dft", "known_error": "In our tests on 74 crystals, 83 quadrupole couplings of various elements lay typically 10% from the measured ones, and within 25% four times in five, though small ones can be far off."}, "notes": ["The gradients are for atoms at rest. Vzz is the tensor's principal value of largest size. A coupling is the size of eQVzz/h, for the isotope's tabulated quadrupole moment Q (Stone, IAEA, INDC(NDS)-0833, 2021). A site's number counts its element's sites in the structure's order.", "The remaining notes are on the crystal's structure and ground state.", "The gap of a halide in r²SCAN is typically 25 to 35% too narrow, by our tests."], "caution": "Some of these results are doubtful; see the notes after them.", "structure": {"cell": {"a": 5.999, "b": 11.65, "c": 8.116, "beta": 93.58}, "sites": [["Cs", "8f", 0.239, 0.0919, 0.4305], ["Li", "8f", 0.2466, 0.2005, 0.8613], ["F", "4e", 0, 0.3219, 0.25], ["F", "4e", 0, 0.8637, 0.25], ["F", "8f", 0.2264, 0.356, 0.9231]], "relaxed_in": "r²SCAN", "starting_structure": "a measured one from the Crystallography Open Database"}, "values": {"sites": {"Cs": {"Vzz_1e21_V_per_m2": 6.99, "asymmetry": 0.76, "isotope": "133Cs", "quadrupole_coupling_size_MHz": 0.58, "highest_NQR_line_MHz": 0.117}, "Li": {"Vzz_1e21_V_per_m2": 0.103, "asymmetry": 0.29, "Vzz_axis": "at 85° to its shortest bond (to F)", "isotope": "7Li", "quadrupole_coupling_size_MHz": 0.099, "highest_NQR_line_MHz": 0.05}, "F1": {"Vzz_1e21_V_per_m2": 0.64, "asymmetry": 0.59}, "F2": {"Vzz_1e21_V_per_m2": -0.97, "asymmetry": 0.14}, "F3": {"Vzz_1e21_V_per_m2": -0.57, "asymmetry": 0.86}}}, "ground_state": {"method": "r²SCAN", "program": "dft", "energy_above_hull_meV_per_atom": 0, "magnetic_order": "none"}, "notes_on_the_results": {"notes": ["Where the asymmetry is near 1, Vzz's sign and axis say little."]}, "run_times": {"this_property": ["r²SCAN single point with electric field gradients (16 atoms, 160 k-points): 6 s on 16 vCPUs (AMD EPYC)."]}}